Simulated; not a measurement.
{"formula": "La2Zn6Ge3", "space_group": "P-62m", "property": "Seebeck coefficient against doping and temperature", "of": {"carriers": "electrons"}, "method": {"name": "Boltzmann equation at a constant relaxation time, on r²SCAN's bands with spin–orbit coupling", "program": "The DFT code and BoltzTraP2 26.3.1", "known_error": "In our tests on six undoped semimetals at 300 K, it had the wrong sign in four, and missed the measured coefficients by 9 to 177 μV/K. In later tests with the DFT code on ScAs and WSi₂, whose bands overlap by over 1 eV, it had the right signs, and missed their small coefficients by up to 7 μV/K. Our only test on a doped crystal whose bands overlap by over 0.1 eV in r²SCAN was Cu₃SbSe₄, which is really a semiconductor, and there it missed measured coefficients by up to 340 μV/K."}, "notes": ["BoltzTraP2 interpolated the bands from 646 k-points that symmetry leaves distinct, and misses further points near the edges by about 4 meV.", "Each mass is that of one parabolic band with as many electrons and the same conductivity or Seebeck coefficient. Those are of the electrons alone, and count the undoped crystal's own among them.", "The values without an axis are for grains of all orientations side by side.", "While one sign of carrier conducts, the coefficient depends on how the relaxation time changes with energy, and not on its length. The second set of values has scattering in proportion to the density of states, which in doped crystals missed measurements by more, nearly always falling short, and sometimes had the wrong sign. Among undoped semimetals it had the measured sign in CoSi, NbP, NbAs, TaAs and ScAs, but on r²SCAN's bands not in Fe₂VAl.", "Doping only moves the Fermi level in the static crystal's bands, which is crude at 10²¹ per cm³. Phonon drag and polarons are left out, and whether the crystal can be so doped or so heated isn't calculated."], "caution": "Some of these results are doubtful; see the notes after them.", "structure": {"cell": {"a": 7.673, "c": 4.136}, "sites": [["La", "2c", "1/3", "2/3", 0], ["Zn", "3f", 0.1873, 0, 0], ["Zn", "3g", 0.7111, 0, 0.5], ["Ge", "3g", 0.377, 0, 0.5]], "relaxed_in": "r²SCAN", "starting_structure": "a measured one from the Crystallography Open Database"}, "values": {"net_doping_per_cm3": [1e+18, 1e+19, 1e+20, 1e+21], "seebeck_coefficient_microvolt_per_K": {"300 K": [-38, -38, -39, -22], "600 K": [-39, -40, -45, -41], "900 K": [-25, -26, -34, -51]}, "seebeck_coefficient_with_scattering_by_density_of_states_microvolt_per_K": {"300 K": [11, 10, -1, -13], "600 K": [12, 11, 6, -13], "900 K": [11, 11, 8, -4]}, "seebeck_coefficient_by_axis_microvolt_per_K": {"a": {"300 K": [-44, -44, -44, -21], "600 K": [-47, -47, -52, -41], "900 K": [-28, -29, -37, -52]}, "c": {"300 K": [-29, -30, -33, -22], "600 K": [-29, -30, -36, -41], "900 K": [-22, -23, -30, -49]}}, "conductivity_over_relaxation_time_1e18_per_ohm_m_s": {"300 K": [39, 40, 43, 76], "600 K": [43, 43, 46, 74], "900 K": [49, 49, 51, 72]}, "conductivity_over_relaxation_time_by_axis_1e18_per_ohm_m_s": {"a": {"300 K": [33, 34, 37, 67], "600 K": [36, 36, 38, 64], "900 K": [41, 41, 43, 62]}, "c": {"300 K": [51, 52, 56, 96], "600 K": [57, 57, 60, 94], "900 K": [65, 65, 67, 91]}}, "undoped_seebeck_coefficient_microvolt_per_K": {"300 K": -38, "600 K": -39, "900 K": -25}, "undoped_seebeck_coefficient_with_scattering_by_density_of_states_microvolt_per_K": {"300 K": 11, "600 K": 12, "900 K": 11}, "undoped_seebeck_coefficient_by_axis_microvolt_per_K": {"a": {"300 K": -44, "600 K": -47, "900 K": -28}, "c": {"300 K": -29, "600 K": -29, "900 K": -22}}, "undoped_conductivity_over_relaxation_time_1e18_per_ohm_m_s": {"300 K": 39, "600 K": 43, "900 K": 49}, "undoped_conductivity_over_relaxation_time_by_axis_1e18_per_ohm_m_s": {"a": {"300 K": 33, "600 K": 36, "900 K": 41}, "c": {"300 K": 51, "600 K": 57, "900 K": 65}}, "undoped_carriers_of_each_sign_per_cm3": {"300 K": 2.7e+20, "600 K": 3.1e+20, "900 K": 3.9e+20}, "fermi_level_above_the_conduction_band_bottom_eV": {"300 K": [0.11, 0.11, 0.12, 0.25], "600 K": [0.09, 0.09, 0.11, 0.25], "900 K": [0.08, 0.08, 0.1, 0.23]}, "conductivity_mass_in_electron_masses": {"300 K": [0.47, 0.47, 0.47, 0.54], "600 K": [0.5, 0.5, 0.5, 0.57], "900 K": [0.55, 0.55, 0.55, 0.63]}, "seebeck_mass_in_electron_masses": {"300 K": [1.7, 1.7, 1.7, 1.2], "600 K": [1.5, 1.5, 1.5, 1.2], "900 K": [1.4, 1.4, 1.4, 1.2]}, "highest_power_factor_over_relaxation_time_1e10_W_per_m_K2_s": {"300 K": 7.0, "600 K": 15, "900 K": 19}, "doping_at_that_power_factor_per_cm3": {"300 K": 2e+20, "600 K": 6e+20, "900 K": 1e+21}, "seebeck_coefficient_at_that_power_factor_microvolt_per_K": {"300 K": -38, "600 K": -49, "900 K": -51}, "overlap_of_these_bands_eV": 0.63}, "ground_state": {"method": "r²SCAN", "program": "dft", "energy_above_hull_meV_per_atom": 0, "magnetic_order": "none"}, "notes_on_the_results": {"notes": ["The undoped crystal's own electrons and holes change the coefficient by 10 μV/K or more up to 10²¹ per cm³ at 300 K, up to 10²¹ at 600 K and up to 10²¹ at 900 K, and the second set's often at heavier doping and lower temperature too. Those values hang on the overlap, and on giving electrons and holes the same relaxation time. r²SCAN can close a real gap. HSE06 gives these bands no gap.", "The bands have an overlap of 0.63 eV, against an overlap of 0.63 eV without spin–orbit coupling. A narrow gap or an overlap can change much with the method, and these results with it. r²SCAN puts empty f bands too low and filled ones too high, so these results would be unreliable if the narrow f bands of La lay near a band edge, which this calculation doesn't tell.", "Within 0.3 eV of their bottom, the conduction bands have minima at a point near k = (0.33, 0.33, 0.26) (4 valleys) and at a point near k = (0, 0, 0.08) (2 valleys, 0.14 eV higher). Here k is in the reciprocal axes of the conventional cell. Valleys with a barrier of under 15 meV between them count as one.", "If the real crystal has a gap, even HSE06 may leave it too narrow or closed, since the structure was relaxed without one, which can move the bonds that set it.", "The undoped values hang on the overlap, and the coefficient above all on the assumption that electrons and holes have the same relaxation time. At 300, 600 and 900 K the two sets disagree even in its sign, so the bands alone don't settle it.", "The highest power factor is sought among the dopings of 10¹⁷ to 10²¹ per cm³ that give the coefficient the carriers' own sign, and leave the Fermi level within 0.5 eV of the overlap. At 900 K it is still rising at one of those limits. At 300, 600 and 900 K its coefficient is under 100 μV/K in size, so the carriers' own conduction of heat would leave a poor thermoelectric."]}, "run_times": {"this_property": ["r²SCAN+SOC single point with band energies, 5 runs (11 atoms, 360 k-points): from 36 s (bands at 25 k-points) to 2.3 min (bands at 250 k-points) on 16 vCPUs (AMD EPYC), summing to 7.1 min.", "BoltzTraP2, band interpolation and Boltzmann transport (11 atoms, 22 bands, 646 irreducible k-points): 24 s on 4 vCPUs (Intel Xeon).", "BoltzTraP2, band interpolation and search for valleys (11 atoms, 22 bands, 646 irreducible k-points): 13 s on 4 vCPUs (Intel Xeon).", "Together these used 1.9 vCPU-hours."]}}